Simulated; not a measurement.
{"formula": "V2Fe21B6", "space_group": "Fm-3m", "property": "relaxed structure and formation energy", "method": {"name": "r²SCAN", "program": "dft", "known_error": "On magnetic metals in our tests, it missed measured formation enthalpies by 0.08 eV per atom and volumes by 2% on average. Its competing phases and elements may have used any of our builds. Put on one zero, their energies agreed within 0.13 meV per atom in nine of ten, but about one magnetic run in fifty ended in another state."}, "notes": ["A learned potential took the relaxation's first steps, and DFT finished it. No distortion of lower symmetry was looked for, except any that an order of spins or orbitals brings, so the crystal may be unstable against one.", "The hull is built from a list of measured and predicted phases of these elements, in the same method. Most of those were relaxed by a learned potential and then loosely by DFT, which in a few left the potential's cell as it was.", "In our tests the cohesive energies of 22 transition metals missed by 0.4 eV per atom on average, and a compound carries its elements' errors in proportion.", "The states at the Fermi level are averaged over about 0.1 eV.", "A label such as Fe1 counts that element's sites, in the structure's order.", "The formation energy is relative to bcc V, ferromagnetic bcc Fe and α-rhombohedral B.", "Our list of phases has no other structure of this formula, so none was compared.", "r²SCAN puts the magnetic metals Cr, Fe and Co too low in energy beside many of their compounds, so one that has been made can seem unstable, most of all where that element is among its competing phases. In our tests, the formation energies of CoSb, Co₂P, Zr₂Co, HfCo₂, FeGe, FeSi and Cr₃Si lay about 0.1 to 0.2 eV per atom above measured ones, but those of Pt's alloys with Cr or Fe (CrPt₃, FePt, FePt₃ and Fe₃Pt) lay about as far below.", "r²SCAN can give a metal moments that are too large, or that the real one lacks, and can choose the wrong order."], "structure": {"cell": {"a": 10.653}, "sites": [["V", "8c", 0.25, 0.25, 0.25], ["Fe", "4a", 0, 0, 0], ["Fe", "32f", 0.3817, 0.3817, 0.3817], ["Fe", "48h", 0, 0.1717, 0.1717], ["B", "24e", 0.2753, 0, 0]], "relaxed_in": "r²SCAN", "before_relaxation": {"source": "a calculated one from the Alexandria database", "space_group": "Fm-3m", "cell": {"a": 10.574}, "sites": [["V", "8c", 0.25, 0.25, 0.25], ["Fe", "4a", 0, 0, 0], ["Fe", "32f", 0.3809, 0.3809, 0.3809], ["Fe", "48h", 0, 0.171, 0.171], ["B", "24e", 0.2755, 0, 0]]}}, "values": {"formation_energy_eV_per_atom": -0.179, "energy_above_hull_meV_per_atom": 48, "cohesive_energy_eV_per_atom": 5.16, "band_gap_eV": 0.0, "states_at_fermi_level_per_eV_per_atom": 0.59, "unenhanced_sommerfeld_coefficient_mJ_per_K2_per_mol_of_atoms": 1.38, "density_g_per_cm3": 7.36, "volume_Å3_per_atom": 10.42, "magnetic_order": "ferrimagnetic", "kind_of_order_is_decided_in_this_method": true, "net_moment_μB_per_formula_unit": 45.71, "dimensions_of_bonding": 3, "is_polar": false, "nearest_neighbours_Å": {"Fe–B": 2.11, "Fe–Fe": 2.36, "V–Fe": 2.43}, "neighbours": {"V": "16 Fe (4 at 2.43 and 12 at 2.91 Å)", "Fe1": "12 Fe at 2.59 Å", "Fe2": "3 B at 2.11 Å, 1 V at 2.43 Å and 9 Fe (3 at 2.52 and 6 at 2.63 Å)", "Fe3": "2 B at 2.14 Å (152° apart), 10 Fe (1 at 2.36, 5 at 2.59 and 4 at 2.63 Å) and 2 V at 2.91 Å", "B": "8 Fe (4 at 2.11 and 4 at 2.14 Å) [BFe₈ square antiprism]"}, "lowest_mixture_of_other_formulas": [{"formula": "Fe", "share_of_atoms": 0.448}, {"formula": "Fe2B", "space_group": "I4/mcm", "share_of_atoms": 0.414, "formation_energy_eV_per_atom": -0.243, "structure_is_from": "the Materials Project"}, {"formula": "VB", "space_group": "Cmcm", "share_of_atoms": 0.138, "formation_energy_eV_per_atom": -0.917, "structure_is_from": "the Materials Project"}], "energy_above_that_mixture_meV_per_atom": 48}, "run_times": {"relaxation_and_ground_state": ["The learned potential PET-OMat, first guess at the structure, which DFT may not use (29 atoms): 9 s on 4 vCPUs (AMD EPYC).", "r²SCAN single point (29 atoms, 3×3×3 k-mesh, spin-polarised): 24 s on 4 vCPUs (AMD EPYC).", "r²SCAN single point, 3 runs (29 atoms, spin-polarised, light settings): from 14 s (5×5×5 k-mesh) to 75 s (6×6×6 k-mesh) on 16 vCPUs, summing to 2.0 min.", "r²SCAN relaxation, 2 runs (29 atoms, 5×5×5 k-mesh, spin-polarised): 21 s (5 steps) and 6.0 min (11 steps) on 16 vCPUs (Intel Xeon).", "r²SCAN single point (29 atoms, 6×6×6 k-mesh, light settings): 20 s on 4 vCPUs (AMD EPYC).", "r²SCAN single point, 86 runs (spin-polarised): from 9 s (29 atoms, 5×5×5 k-mesh, light settings) to 7.0 min (29 atoms, 6×6×6 k-mesh, light settings) on 16 vCPUs, summing to 1.9 h.", "r²SCAN single point with band energies (29 atoms, 7×7×7 k-mesh, bands at 47 k-points, spin-polarised): 46 s on 16 vCPUs (Intel Xeon).", "Together these used 33 vCPU-hours."]}}